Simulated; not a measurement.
{"formula": "CdZn2AsI3", "space_group": "Pm", "property": "spin–orbit splittings at the band edges", "method": {"name": "r²SCAN with spin–orbit coupling", "program": "dft", "known_error": "In our tests on 11 semiconductors with no atom heavier than tellurium, r²SCAN's split-off energies were typically 5% under the measured ones (in Carrier and Wei, arXiv:cond-mat/0403409), while its gaps are usually too narrow, and its spin splittings have had only one test against measurement (Sakano et al., arXiv:1205.3005)."}, "notes": ["The bands, and so the gap, were made self-consistent with spin–orbit coupling, with no atom moved.", "The remaining notes are on the crystal's structure and ground state.", "The gap in r²SCAN+rVV10 is typically 20 to 30% too narrow, by our tests."], "caution": "Some of these results are doubtful; see the notes after them.", "values": {"r²SCAN_gap_without_the_coupling_eV": 1.9, "r²SCAN_gap_with_the_coupling_eV": 1.8, "valence_top_at": "Γ", "conduction_bottom_at": "Γ", "valence_spin_splitting_meV": 0, "valence_spin_splitting_coefficient_α_eV_Å": 0.17, "conduction_spin_splitting_meV": 0, "conduction_spin_splitting_coefficient_α_eV_Å": 0.27}, "structure": {"cell": {"a": 7.02, "b": 4.234, "c": 7.631, "beta": 90.81}, "sites": [["Cd", "1a", 0, 0, 0], ["Zn", "1a", 0.4684, 0, 0.7325], ["Zn", "1b", 0.0285, 0.5, 0.583], ["As", "1a", 0.1323, 0, 0.6909], ["I", "1a", 0.6036, 0, 0.0533], ["I", "1b", 0.132, 0.5, 0.231], ["I", "1b", 0.6319, 0.5, 0.5566]], "relaxed_in": "r²SCAN+rVV10", "starting_structure": "a calculated one, made by putting other elements into a structure from the Materials Project or the Crystallography Open Database and relaxing it with the learned potential PET-OMat"}, "ground_state": {"method": "r²SCAN+rVV10", "program": "dft", "energy_above_hull_meV_per_atom": 13, "magnetic_order": "none"}, "notes_on_the_results": {"notes": ["Without the coupling, the valence edge at Γ has three levels within 401 meV. With it, the second pair of levels there lies 149 meV lower than the first, and the third 499 meV lower. The closest fit to one threefold level has a split-off energy of 264 meV. That doesn't count as a value, since levels so far apart may be unrelated, and fit by chance.", "Without the coupling, the conduction edge isn't a threefold level that lies clear of the other bands, so it gets no split-off energy.", "Spins at the valence edge: the band's two branches lie within 1 meV of each other. Near Γ they part by 2αk, with a linear coefficient α of 0.17 eV Å along [0 1 0], 0.10 along [2 0 −3], and next to nothing at right angles to both. The spins keep mostly to one axis, along [2 0 −1]. Their component along it makes up 94% of their squared length, with each direction of k weighted by its splitting squared. But the spin–orbit field that splits the branches keeps less to one axis than the spins do, since they follow it more fully along some axes than along others. The field's share, which is the largest α² over the sum of α² along α's three principal axes, is 75%, and counts as the overall share. Rashba's pattern makes up 71% of the spins' squared length, with the same weights.", "Spins at the conduction edge: the band's two branches lie within 1 meV of each other. Near Γ they part by 2αk, with a linear coefficient α of 0.27 eV Å roughly along [1 0 −3], 0.24 along [0 1 0], and next to nothing at right angles to both. The spins circle round the point at right angles to k, in Rashba's pattern. Their component along any one axis makes up at most 57% of their squared length, with each direction of k weighted by its splitting squared. Rashba's pattern makes up 98% of the spins' squared length, with the same weights."]}, "run_times": {"this_property": ["r²SCAN single point, 2 runs (7 atoms): 8 s (48 k-points) and 13 s (168 k-points) on 4 vCPUs (AMD EPYC).", "r²SCAN single point with band energies, 2 runs (7 atoms, 48 k-points): 7 s (bands at 5 k-points) and 39 s (bands at 92 k-points) on 4 vCPUs.", "r²SCAN+SOC single point with band energies (7 atoms, 48 k-points, with a search for the band edges over many further k-points): 20 s on 16 vCPUs (AMD EPYC).", "Together these used 9.8 vCPU-minutes."]}}